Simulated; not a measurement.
{"formula": "Sc8CoZn2", "space_group": "C2/m", "property": "plasma frequency and Fermi velocity", "method": {"name": "r²SCAN", "program": "The DFT code and BoltzTraP2 26.3.1", "known_error": "In our tests on 28 metals, its plasma frequencies missed the measured ones by 13% in the median and were mostly too high, most of all in the magnets Fe and FeSn, at 1.7 and 2.6 times the measured."}, "notes": ["BoltzTraP2 interpolated the bands from 2540 irreducible k-points. The sums over the Fermi surface are at 300 K, without spin–orbit coupling. The plasma frequency is Drude's, unscreened. All electrons are taken to have one mean free path λ, which isn't calculated. Correlations that make electrons heavier are left out.", "These are the figures of the magnetic order that is given, and can change much with that order.", "The remaining notes are on the crystal's structure and ground state.", "r²SCAN puts the magnetic metals Cr, Fe and Co too low in energy beside many of their compounds, so one that has been made can seem unstable, most of all where that element is among its competing phases.", "r²SCAN can give a metal moments that are too large, or that the real one lacks, and can choose the wrong order."], "caution": "The crystal's structure or ground state is in some doubt; see the notes after the results.", "structure": {"cell": {"a": 16.074, "b": 4.8, "c": 6.265, "beta": 109.49}, "sites": [["Sc", "4i", 0.0909, 0, 0.4386], ["Sc", "4i", 0.1598, 0, 0.9661], ["Sc", "4i", 0.303, 0, 0.6991], ["Sc", "4i", 0.4767, 0, 0.2116], ["Co", "2a", 0, 0, 0], ["Zn", "4i", 0.3195, 0, 0.29]], "relaxed_in": "r²SCAN", "starting_structure": "a calculated one from the Alexandria database"}, "values": {"plasma_frequency_eV": 1.29, "rms_fermi_velocity_1e5_m_per_s": 1.52, "resistivity_times_mean_free_path_1e-16_ohm_m2": 50.7, "lowest_plasma_frequency_eV": 0.96, "highest_plasma_frequency_eV": 1.51, "resistivity_times_mean_free_path_along_best_axis_1e-16_ohm_m2": 38.9, "resistivity_times_mean_free_path_along_worst_axis_1e-16_ohm_m2": 96.7}, "ground_state": {"method": "r²SCAN", "program": "dft", "energy_above_hull_meV_per_atom": 28, "magnetic_order": "antiferromagnetic", "kind_of_order_is_decided_in_this_method": false}, "notes_on_the_results": {"notes": ["The plasma frequency is 1.51 eV at 3° from c, 1.33 along b and 0.96 at 3° from the normal to the bc plane, with a root mean square of 1.29. On their own k-mesh, these sums have 0.56 states per eV and atom at the Fermi level.", "The resistivity times λ is 38.9 × 10⁻¹⁶ Ω m² at 2° from c, 43.3 along b and 96.7 at 2° from the normal to the bc plane, with a harmonic mean of 50.7.", "The remaining notes are on the crystal's structure and ground state.", "The magnetic order is undecided, since the lowest states are too close to rank with confidence."]}, "run_times": {"this_property": ["r²SCAN single point with band energies, 15 runs (22 atoms, 200 k-points, spin-polarised): from 84 s (bands at 52 k-points) to 4.2 min (bands at 320 k-points) on 16 vCPUs (AMD EPYC), summing to 49 min.", "BoltzTraP2, band interpolation and Boltzmann transport, 5 runs (22 atoms, 26 bands): from 3 s (52 irreducible k-points) to 55 s (2,540 irreducible k-points) on 4 vCPUs, summing to 73 s.", "Together these used 13 vCPU-hours."]}}